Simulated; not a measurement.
{"formula": "Na2O", "space_group": "Fm-3m", "property": "relaxed structure and ground state", "method": {"name": "PBEsol", "program": "VASP 6.6.1", "in_general": "The crystal is relaxed with density functional theory in VASP, a plane-wave PAW code, using PBEsol, a GGA functional, with spin. DFT starts from a learned potential's guess (PET-MAD or PET-OMat) where that lies near the starting structure, and from the starting structure too where the guess goes far. A few collinear magnetic orders are tried wherever a moment survives, and the relaxation keeps the starting symmetry unless such an order lowers it. All this is at 0 K, for perfectly ordered crystals, without zero-point energy, spin–orbit coupling, a Hubbard U or long-range dispersion forces. VASP gives the energies, forces and stresses, and our own optimiser moves the atoms and the cell, with the stress corrected for the finite cutoff."}, "structure": {"cell": {"a": 5.53}, "sites": [["Na", "8c", 0.25, 0.25, 0.25], ["O", "4a", 0, 0, 0]], "relaxed_in": "PBEsol", "starting_structure": "a measured one from the Crystallography Open Database", "before_relaxation": {"space_group": "Fm-3m", "cell": {"a": 5.55}, "sites": [["Na", "8c", 0.25, 0.25, 0.25], ["O", "4a", 0, 0, 0]]}}, "values": {"volume_Å3_per_atom": 14.09, "density_g_per_cm3": 2.43, "formation_energy_eV_per_atom": -1.217, "band_gap_eV": 1.94, "least_direct_gap_eV": 1.94, "magnetic_order": "none"}, "measured": ["Measured at an unlisted temperature: a = 5.550 Å (Zintl et al., Zeitschrift für Elektrochemie und angewandte physikalische Chemie 40, 588, 1934; COD 1010876). Cells that old were often given in kX units, and so may be 0.2% too short. The relaxed volume is 1.1% smaller."], "notes_on_the_results": {"notes": ["Relaxed Na₂O: space group Fm-3m, 3 atoms in the primitive cell, 14.09 Å³ per atom, 2.43 g/cm³", "Neighbours: Na has 4 O at 2.39 Å [NaO₄ tetrahedron]. O has 8 Na at 2.39 Å [ONa₈ cube]. The shortest Na–Na distance is 2.76 Å.", "Formation energy: −1.217 eV per atom, from bcc Na (space group Im-3m) and O₂ molecules.", "Magnetism: no moments survive from a start with parallel spins.", "Band gap (PBEsol): 1.94 eV, direct, at Γ. The valence bands are as high at a point near k = (0.25, 0.25, 0), to within 0.01 eV. Here k is in the reciprocal axes of the conventional cell."]}, "run_times": {"this_calculation": ["VASP, PBEsol single point, 2 runs (3 atoms): 7 s (5×5×5 k-mesh, spin-polarised, light settings) and 7 s (8×8×8 k-mesh) on 16 vCPUs (AMD EPYC).", "The learned potential PET-OMat, finite-difference Hessian to precondition DFT's relaxation (3 atoms): 12 s on 4 vCPUs (AMD EPYC).", "VASP, PBEsol relaxation (3 atoms, 5×5×5 k-mesh, 3 steps): 13 s on 16 vCPUs (AMD EPYC).", "VASP, PBEsol single point with band energies (3 atoms, 6×6×6 k-mesh, bands at 78 k-points): 12 s on 16 vCPUs (AMD EPYC).", "Together these used 11 vCPU-minutes."]}}